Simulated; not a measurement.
{"formula": "RhIrTe4", "space_group": "P2/m", "property": "relaxed structure and formation energy", "method": {"name": "r²SCAN+rVV10", "program": "dft", "known_error": "On layered crystals in our tests, it missed measured formation enthalpies by 0.08 eV per atom and volumes by 1.9% on average. Its competing phases and elements may have used any of our builds. Put on one zero, their energies agreed within 0.13 meV per atom in nine of ten, but about one magnetic run in fifty ended in another state."}, "notes": ["A learned potential took the relaxation's first steps, and DFT finished it. No distortion of lower symmetry was looked for, except any that an order of spins or orbitals brings, so the crystal may be unstable against one.", "The values with spin–orbit coupling rest on a further run, with no atom moved. All the others leave it out.", "The hull is built from a list of measured and predicted phases of these elements, in the same method. Most of those were relaxed by a learned potential and then loosely by DFT, which in a few left the potential's cell as it was.", "In our tests the cohesive energies of 22 transition metals missed by 0.4 eV per atom on average, and a compound carries its elements' errors in proportion.", "The states at the Fermi level are averaged over about 0.1 eV.", "A label such as Te1 counts that element's sites, in the structure's order.", "The formation energy is relative to fcc Rh, fcc Ir and trigonal Te.", "Our list of phases has no other structure of this formula, so none was compared."], "values": {"formation_energy_eV_per_atom": -0.372, "energy_above_hull_meV_per_atom": 39, "cohesive_energy_eV_per_atom": 4.28, "band_gap_eV": 0.0, "states_at_fermi_level_per_eV_per_atom": 0.55, "unenhanced_sommerfeld_coefficient_mJ_per_K2_per_mol_of_atoms": 1.3, "density_g_per_cm3": 9.22, "volume_Å3_per_atom": 24.19, "magnetic_order": "none", "formation_energy_with_spin_orbit_eV_per_atom": -0.37, "band_gap_with_spin_orbit_eV": 0.0, "states_at_fermi_level_with_spin_orbit_per_eV_per_atom": 0.54, "dimensions_of_bonding": 2, "is_polar": false, "nearest_neighbours_Å": {"Ir–Te": 2.65, "Rh–Te": 2.65}, "neighbours": {"Rh": "6 Te (4 at 2.65 and 2 at 2.66 Å) [RhTe₆ octahedron, angles 84 to 96°]", "Ir": "6 Te at 2.65 Å [IrTe₆ octahedron, angles 84 to 96°]", "Te1": "2 Ir at 2.65 Å and 1 Rh at 2.66 Å", "Te2": "1 Ir at 2.65 Å and 2 Rh at 2.65 Å"}, "shortest_distances_of_other_pairs_Å": {"Rh–Rh": 3.93, "Ir–Ir": 3.93, "Rh–Ir": 3.93}, "lowest_mixture_of_other_formulas": [{"formula": "Rh2IrTe6", "space_group": "C2/m", "share_of_atoms": 0.75, "formation_energy_eV_per_atom": -0.434, "structure_is_from": "OQMD"}, {"formula": "IrTe2", "space_group": "C2/m", "share_of_atoms": 0.25, "formation_energy_eV_per_atom": -0.341, "structure_is_from": "the Materials Project"}], "energy_above_that_mixture_meV_per_atom": 39}, "structure": {"cell": {"a": 5.42, "b": 3.93, "c": 6.813, "beta": 90.21}, "sites": [["Rh", "1a", 0, 0, 0], ["Ir", "1f", 0, 0.5, 0.5], ["Te", "2m", 0.254, 0, 0.3345], ["Te", "2n", 0.2519, 0.5, 0.8337]], "relaxed_in": "r²SCAN+rVV10", "before_relaxation": {"source": "a calculated one from the Alexandria database", "space_group": "P2/m", "cell": {"a": 5.501, "b": 3.973, "c": 6.869, "beta": 90.32}, "sites": [["Rh", "1a", 0, 0, 0], ["Ir", "1f", 0, 0.5, 0.5], ["Te", "2m", 0.2515, 0, 0.3357], ["Te", "2n", 0.2498, 0.5, 0.8345]]}}, "notes_on_the_results": {"notes": ["Through its 6 Te, Rh shares edges with 2 Rh and 4 Ir. Through its 6 Te, Ir shares edges with 4 Rh and 2 Ir.", "The strongest bonds, judged by their lengths, form layers, and the shortest contact between those is Te–Te at 3.49 Å.", "No lower state came from starting with parallel spins."]}, "run_times": {"relaxation_and_ground_state": ["The learned potential PET-MAD, first guess at the structure, which DFT may not use (6 atoms): 9 s on 4 vCPUs (Intel Xeon).", "r²SCAN+rVV10 single point, 4 runs (6 atoms): from 10 s (224 k-points, light settings) to 16 s (224 k-points, spin-polarised, light settings) on 4 vCPUs (AMD EPYC), summing to 53 s.", "r²SCAN+rVV10 relaxation, 2 runs (6 atoms): 16 s (240 k-points, 8 steps) and 28 s (630 k-points, 5 steps) on 16 vCPUs.", "r²SCAN+rVV10 single point with band energies (6 atoms, 280 k-points, bands at 395 k-points): 9 s on 16 vCPUs (AMD EPYC).", "r²SCAN+rVV10 single point with density of states (6 atoms, 144 k-points, 1,152-point k-mesh for the density of states): 6 s on 16 vCPUs (AMD EPYC).", "r²SCAN+rVV10+SOC single point with density of states (6 atoms, 144 k-points, 1,152-point k-mesh for the density of states): 26 s on 16 vCPUs (AMD EPYC).", "Together these used 27 vCPU-minutes."]}}